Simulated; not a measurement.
{"formula": "Sr3MgSi2O8", "space_group": "P-3m1", "property": "refractive index and optical absorption", "method": {"name": "r²SCAN by independent particles, moved to HSE06's gap, without excitons, local fields, phonons or spin–orbit coupling", "program": "dft", "known_error": "In our tests on 54 crystals with direct gaps over 1.2 eV, it missed the refractive index measured below the gap by 3% on average, while Abbe numbers were about a quarter too high, and absorption near the edge was often only half the measured."}, "notes": ["The onsets share the error of HSE06's gap. In our tests on 19 crystals other than halides to which it gave over 6 eV, HSE06 missed the measured gap, mostly an edge of absorption, by 0.65 eV on average, and was usually too narrow.", "The remaining notes are on the crystal's structure and ground state.", "The gap in r²SCAN is typically 20 to 30% too narrow, by our tests."], "values": {"refractive_index_at_long_wavelengths": 1.72, "electronic_permittivity": 2.97, "refractive_index_at_589_nm": 1.74, "refractive_index_at_589_nm_by_polarisation": {"across c": 1.73, "along c": 1.76}, "birefringence_at_long_wavelengths": 0.034, "birefringence_at_589_nm": 0.035, "abbe_number": 63, "onset_of_direct_absorption_at_1_per_μm_eV": 6.83, "onset_above_band_gap_eV": 0.25, "onset_of_direct_absorption_at_10_per_μm_eV": 7.65, "direct_absorption_at_589_nm_per_μm": 0, "efficiency_of_an_ideal_solar_cell_0.5_μm_thick_by_direct_absorption_percent": 0.0}, "structure": {"cell": {"a": 5.449, "c": 6.925}, "sites": [["Sr", "1a", 0, 0, 0], ["Sr", "2d", "1/3", "2/3", 0.3419], ["Mg", "1b", 0, 0, 0.5], ["Si", "2d", "1/3", "2/3", 0.7775], ["O", "2d", "1/3", "2/3", 0.0075], ["O", "6i", 0.1733, 0.8267, 0.6841]], "relaxed_in": "r²SCAN", "starting_structure": "a calculated one from the Alexandria database"}, "ground_state": {"method": "r²SCAN", "program": "dft", "energy_above_hull_meV_per_atom": 6, "magnetic_order": "none"}, "notes_on_the_results": {"notes": ["Every transition is moved up by 0.93 eV, which makes the least direct gap 6.70 eV, as in HSE06. The band gap in HSE06 is 6.58 eV, and without phonons nothing is absorbed between the two.", "The transition across r²SCAN's least direct gap, at Γ, is forbidden or nearly so: its Kane energy 2|p|²/m is under 0.01 eV. The first transition at that point whose mean Kane energy is 1 eV or more lies 0.05 eV higher.", "Some polarisation reaches 1 per μm at 6.78 eV, and at 7.61 eV all of them do, a spread of 0.84 eV. By axis, it is first reached at 6.78 eV across c and 7.61 eV along c.", "Up to 14 eV, the mean ε₂, smoothed, has a peak of 4.8 at 10.0 eV.", "The remaining notes are on the crystal's structure and ground state.", "The crystal lies 6 meV per atom above another structure of this formula, one from the Materials Project in space group C2/c."]}, "run_times": {"this_property": ["HSE06 single point with band energies (14 atoms, 36 k-points, bands at 4 k-points): 13 s on 16 vCPUs (AMD EPYC).", "r²SCAN single point with independent-particle optics, 2 runs (14 atoms, 100 k-points): 10 s (1 k-point for the optics, 43 empty bands) and 4.5 min (58 empty bands) on 4 vCPUs (AMD EPYC).", "Together these used 22 vCPU-minutes."]}}